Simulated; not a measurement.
{"fragment": "NH3", "formula": "H3N", "covered_by": "(Cp)*, 3 in the cell, or 1.6 a nm²", "abbreviations": {"Cp": "cyclopentadienyl, C5H5"}, "face": "Ir(211)", "about": "Part of a network of reactions for the thermal atomic layer deposition of Ir on itself. The slab was cut from the crystal at rev-vdW-DF2's lattice (a = 3.859 Å), and is 8.5 Å thick, with its lowest 50% of atoms held. It has (111) terraces three atoms wide, between (100) steps. In rev-vdW-DF2's tests of this slab with Cl, CO and an adatom, a finer k-mesh than the energies' moved an energy of adsorption by up to 0.008 eV (0.4%), a wider cell (where the site was the same) by 0.009 eV (0.5%), and more held layers by 0.02 eV (1.2%), where the percentages are of those energies' mean size.", "method": "Plane-wave PAW DFT in our DFT code. rev-vdW-DF2 made the structures and vibrations, from starts that learned potentials proposed, and r²SCAN+rVV10, optB88-vdW and RPBE are single points on those structures. optB88-vdW is close kin to rev-vdW-DF2, so their agreement shows little. RPBE has no dispersion, so it binds large fragments too weakly, to the slab and to each other. A star marks what is adsorbed. Energies are electronic, with no zero-point energy unless they say so. PET-MAD ran with D3 dispersion. The slab is Ir120, with its lowest 60 atoms held, in a cell of 1.82 nm² by 25 Å, with a dipole correction. Its k-mesh is 2×2 shifted for structures and 2×2 shifted for energies, which are extrapolated from a Gaussian smearing of 0.2 eV. Each energy had a search for lower electronic states. rev-vdW-DF2's also tested for a magnet, and the other methods have spin only where it found one. In a bond or a structure the slab's atoms are marked (s) and the layer's (l), and z is from the slab's highest atom under the layer alone. Atoms count as bonded within 1.22 times the sum of their covalent radii plus 0.1 Å, and hollows of different stacking aren't told apart. Wavenumbers are with the slab held still, so by the reduced mass the stretch of a bond to one of its atoms is too low, by up to about half where that atom is much the lighter. The layer is held still too, so the stretch of a heavy atom's bond to one of its light atoms can be several times too low. The layer's copies are spectators, and whatever the equation names is added to them. Every structure has that same count, which stay whole on the slab but are arranged anew, and its energy is taken against the layer alone, as its own search arranged it, which needn't be the lowest way. What is added can squeeze the spectators into the rest of a small cell, which can cost more than on a wide face at this coverage. Only a metal atom that is added, bare or in a complex, may bond to spectators, and not if one of its ligands is their like. Any other bond to one counts as another species, and so as another step. Whether such a layer would form, or last at a process's temperature, isn't tested here.", "the_layer_alone_in_rev-vdW-DF2": {"copies_by_their_bonds": {"C to 1 Ir (×5)": 3}}, "known_errors": ["Against 9 binding energies of H, O and small molecules on Ru, Rh and Ir, derived from measurements, the mean absolute error was 0.33 eV (29% of the mean size) in rev-vdW-DF2, 0.49 (43%) in r²SCAN+rVV10, 0.33 (29%) in optB88-vdW and 0.29 (25%) in RPBE. In rev-vdW-DF2, all of them were too strong. RPBE's error is mostly that of NH₃ and two alkanes, which it binds too weakly or not at all. In rev-vdW-DF2, 7 differences between them of over 0.2 eV (0.61 on average) were 25% off, and 100% had the right sign. So rev-vdW-DF2 missed our pass mark (0.2 eV and 25%, with differences under 50% off and 85% right in sign). Trends between faces are barely tested. No measured case had a halogen, a precursor or a large ligand, or was on Mo or a compound.", "That check is of clean faces. Among spectators only two values were checked, water's binding among O on Ru and CO's barrier to burning among O on Rh (with 0.44 of a layer, against the measured 0.5), and the mean absolute error was 0.18 eV (20% of the mean size) in rev-vdW-DF2, 0.33 (37%) in r²SCAN+rVV10, 0.18 (21%) in optB88-vdW and 0.27 (30%) in RPBE. These are too few for a pass.", "A lower arrangement may exist. A fragment that is no step's reactant has seldom had such a start.", "Of 161 random states and tops on covered faces, a search twice as long from another seed found one lower by over 0.1 eV for 29 (18%), by 1.12 eV at most, and only a higher one for 25. It found one for 1 of the 2 that had none.", "In 14 random cases with no spin in the narrower cells, VASP's r²SCAN+rVV10 gave the saddles' heights over their two ends within 0.008 eV of this program's on average (1.0% of their mean size), and 0.04 eV at worst."], "search": "The learned potential PET-MAD relaxed 66 starts, and then 32 changes to the lowest. Another learned potential relaxed the lowest again. DFT relaxed 4 of the proposed structures.", "reaction": "NH3(g) → NH3*", "its_energy_eV": {"covered": {"rev-vdW-DF2": -1.19, "r²SCAN+rVV10": -1.35, "optB88-vdW": -1.16, "RPBE": -0.65, "range": "0.70 eV, 64% of their mean size (0.19 eV without RPBE)", "signs": "agree"}, "clean": {"rev-vdW-DF2": -1.46, "r²SCAN+rVV10": -1.63, "optB88-vdW": -1.43, "RPBE": -0.95}}, "rise_from_the_clean_face_eV": {"rev-vdW-DF2": 0.27, "r²SCAN+rVV10": 0.28, "optB88-vdW": 0.27, "RPBE": 0.3, "range": "0.03 eV, 11% of their mean size (0.01 eV without RPBE)", "signs": "agree"}, "in_rev-vdW-DF2": {"bonded": "N to 1 Ir", "bonded_on_the_clean_face": "N to 1 Ir", "bonds_to_the_slab_Å": {"N1–Ir(s)": [2.15]}, "own_bonds_Å": {"N1–H2": 1.03, "N1–H3": 1.02, "N1–H4": 1.03}, "bader_charge_e": 0.19, "bader_charges_e": {"N1": -0.99, "H2": 0.4, "H3": 0.39, "H4": 0.4}, "work_function_eV": {"the_layer_alone": 4.24, "with_it": 3.88}, "wavenumbers_cm-1": "69 94 106 381 662 672 1159 1560 1567 3292 3390 3445", "to_the_nearest_spectators_Å": ["H2–H(l) 3.55", "H4–H(l) 3.81", "H2–H(l) 4.76"], "structure_Å": "N1 0.00 0.00 1.64; H2 0.30 0.98 1.68; H3 -0.46 -0.26 2.51; H4 0.83 -0.59 1.50; Ir(s) -1.27 -0.25 -0.08; H(l) 3.38 2.69 2.11; H(l) 4.18 -2.21 2.30; H(l) -1.42 5.33 2.54"}, "notes": ["Some of the clean face's values are from a cell of another width."], "run_times": ["a search for a fragment's layers with the learned potential PET-MAD (220 atoms): 7,544 s on 16 vCPUs (AMD EPYC).", "anneals by molecular dynamics, and relaxations with a learned potential, and not DFT (150 atoms): 92 s on one shared H100.", "relaxations with a learned potential, and not DFT, 2 runs (150 to 154 atoms): 1 to 2 s each on one shared H100.", "rev-vdW-DF2 relaxation of a slab in our DFT code, 8 runs (150 to 154 atoms): 554 to 1,380 s each on 16 vCPUs (AMD EPYC, Intel Xeon).", "rev-vdW-DF2 single point on a slab in our DFT code, with a search for lower electronic states, 4 runs (150 to 154 atoms): 77 to 819 s each on 16 vCPUs (AMD EPYC, Intel Xeon).", "a search for a fragment's poses with the learned potential PET-MAD (124 atoms): 221 s on 16 vCPUs (Intel Xeon).", "a search for a fragment's poses among spectators with the learned potential PET-MAD (154 atoms): 611 s on 16 vCPUs (AMD EPYC).", "r²SCAN+rVV10 single point on a slab in our DFT code, with a search for lower electronic states, 2 runs (150 to 154 atoms): 275 to 779 s each on 16 vCPUs (AMD EPYC, Intel Xeon).", "optB88-vdW single point on a slab in our DFT code, with a search for lower electronic states, 2 runs (150 to 154 atoms): 110 to 316 s each on 16 vCPUs (AMD EPYC, Intel Xeon).", "RPBE single point on a slab in our DFT code, with a search for lower electronic states, 2 runs (150 to 154 atoms): 76 to 238 s each on 16 vCPUs (AMD EPYC, Intel Xeon).", "rev-vdW-DF2 force constants of an adsorbate by finite differences in our DFT code (154 atoms): 1,192 s on 16 vCPUs (AMD EPYC)."]}